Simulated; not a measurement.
{"formula": "CuNiFe2Cr8S16", "space_group": "R3m", "property": "band gap", "method": {"name": "HSE06, without phonons or spin–orbit coupling", "program": "dft", "known_error": "In our tests on 44 magnetic insulators of 3d metals, HSE06 missed the measured gap, mostly an edge of absorption, by 0.7 eV on average, and was usually too wide."}, "notes": ["Whether the gap is direct is left open, since the calculated cell is nearly 2 copies of a smaller one, whose bands it folds together.", "HSE06 can open a false gap in a magnetic chalcogenide, pnictide or intermetallic compound of V, Cr, Fe, Co or Ni that is really a metal, or make a real gap far too wide: in one of our tests three times the measured one.", "The remaining notes are on the crystal's structure and ground state.", "r²SCAN's large moments can open a gap in a chalcogenide or pnictide of Fe, Co or Ni that is really a metal, as FeSe is, though a real gap may also be over twice as wide.", "r²SCAN can choose the wrong magnetic order, or give one to a crystal that really has none."], "caution": "Some of these results are doubtful; see the notes after them.", "values": {"band_gap_eV": 0.87, "gap_type": null, "least_direct_gap_eV": null}, "structure": {"cell": {"a": 7.012, "c": 34.177}, "sites": [["Cu", "3a", 0, 0, 0.0004], ["Ni", "3a", 0, 0, 0.5013], ["Fe", "3a", 0, 0, 0.1251], ["Fe", "3a", 0, 0, 0.6253], ["Cr", "3a", 0, 0, 0.3136], ["Cr", "3a", 0, 0, 0.8133], ["Cr", "9b", 0.1637, 0.8363, 0.396], ["Cr", "9b", 0.1639, 0.8361, 0.8954], ["S", "3a", 0, 0, 0.1914], ["S", "3a", 0, 0, 0.4348], ["S", "3a", 0, 0, 0.6919], ["S", "3a", 0, 0, 0.9335], ["S", "9b", 0.1569, 0.8431, 0.2695], ["S", "9b", 0.1567, 0.8433, 0.7697], ["S", "9b", 0.177, 0.823, 0.5214], ["S", "9b", 0.1777, 0.8223, 0.0225]], "relaxed_in": "r²SCAN", "starting_structure": "a calculated one from the Materials Project"}, "ground_state": {"method": "r²SCAN", "program": "dft", "energy_above_hull_meV_per_atom": 0, "band_gap_eV": 0.15, "magnetic_order": "ferrimagnetic"}, "notes_on_the_results": {"notes": ["HSE06's state is the lower of two that were found with the d or f orbitals filled differently, by 12 meV per atom."]}, "run_times": {"this_property": ["HSE06 single point with band energies, 2 runs (28 atoms, 25 k-points, bands at 4 k-points, spin-polarised): 1.8 to 2.7 min each on 32 vCPUs (AMD EPYC).", "PBEsol+U single point, 7 runs (28 atoms, 2×2×2 k-mesh, spin-polarised): 18 s to 1.7 min each on 4 vCPUs (AMD EPYC), summing to 6.0 min.", "PBEsol+U search for the lowest filling of the orbitals (28 atoms, 2×2×2 k-mesh, spin-polarised, light settings): 1.9 min on 4 vCPUs (AMD EPYC).", "PBEsol+U single point (28 atoms, 2×2×2 k-mesh, spin-polarised): 3.3 min on 16 vCPUs (AMD EPYC).", "Together these used 3.8 vCPU-hours."]}}